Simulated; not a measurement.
{"formula": "Cd2GeO4", "space_group": "Pnma", "property": "relaxed structure and ground state", "method": {"name": "vdW-DF-cx", "program": "VASP 6.6.1", "in_general": "The crystal is relaxed with density functional theory in VASP, a plane-wave PAW code, using vdW-DF-cx, a nonlocal van der Waals functional, with spin. DFT starts from a learned potential's guess (PET-MAD or PET-OMat) where that lies near the starting structure, and from the starting structure too where the guess goes far. A few collinear magnetic orders are tried wherever a moment survives, and the relaxation keeps the starting symmetry unless such an order lowers it. All this is at 0 K, for perfectly ordered crystals, without zero-point energy, spin–orbit coupling or a Hubbard U. VASP gives the energies, forces and stresses, and our own optimiser moves the atoms and the cell, with the stress corrected for the finite cutoff."}, "structure": {"cell": {"a": 11.166, "b": 6.587, "c": 5.229}, "sites": [["Cd", "4a", 0, 0, 0], ["Cd", "4c", 0.2197, 0.25, 0.4875], ["Ge", "4c", 0.4015, 0.25, 0.9329], ["O", "4c", 0.0482, 0.25, 0.7114], ["O", "4c", 0.4033, 0.25, 0.2681], ["O", "8d", 0.1657, 0.5378, 0.277]], "relaxed_in": "vdW-DF-cx", "starting_structure": "a measured one from the Crystallography Open Database", "before_relaxation": {"space_group": "Pnma", "cell": {"a": 11.12, "b": 6.57, "c": 5.19}, "sites": [["Cd", "4a", 0, 0, 0], ["Cd", "4c", 0.221, 0.25, 0.478], ["Ge", "4c", 0.4, 0.25, 0.93], ["O", "4c", 0.041, 0.25, 0.706], ["O", "4c", 0.4, 0.25, 0.254], ["O", "8d", 0.164, 0.528, 0.276]]}}, "values": {"volume_Å3_per_atom": 13.74, "density_g_per_cm3": 6.24, "formation_energy_eV_per_atom": -1.447, "band_gap_eV": 1.15, "least_direct_gap_eV": 1.15, "magnetic_order": "none"}, "measured": ["Measured at an unlisted temperature: a = 11.120 Å, b = 6.570 Å and c = 5.190 Å (Kristallografiya 17, 217, 1972; COD 1525661). The relaxed volume is 1.4% larger. In the measured cell, the relaxed fractional coordinates put every atom within 0.09 Å of its measured place."], "notes_on_the_results": {"notes": ["Relaxed Cd₂GeO₄: space group Pnma, 28 atoms in the primitive cell, 13.74 Å³ per atom, 6.24 g/cm³", "Neighbours: Cd1 has 6 O (2 at 2.30, 2 at 2.31 and 2 at 2.36 Å) [CdO₆ octahedron, angles 73 to 107°]. Cd2 has 6 O at 2.24 to 2.43 Å [CdO₆ octahedron, angles 70 to 113°]. Ge has 4 O (1 at 1.75, 2 at 1.78 and 1 at 1.80 Å) [GeO₄ tetrahedron, angles 101 to 117°]. O1 has 1 Ge at 1.80 Å and 3 Cd (1 at 2.24 and 2 at 2.30 Å). O2 has 1 Ge at 1.75 Å and 3 Cd (2 at 2.31 and 1 at 2.35 Å). O3 has 1 Ge at 1.78 Å and 3 Cd (1 at 2.27, 1 at 2.36 and 1 at 2.43 Å). The shortest Cd–Ge distance is 3.01 Å and Cd–Cd 3.29 Å.", "Formation energy: −1.447 eV per atom, from hcp Cd (space group P6_3/mmc), Ge (space group Fd-3m) and O₂ molecules.", "Magnetism: no moments survive from a start with parallel spins.", "Band gap (vdW-DF-cx): 1.15 eV, direct, at Γ."]}, "run_times": {"this_calculation": ["The learned potential PET-MAD, first guess at the structure, which DFT may not use (28 atoms): 11 s on 4 vCPUs (AMD EPYC).", "VASP, vdW-DF-cx single point, 2 runs (28 atoms): 2.6 min (18 k-points, spin-polarised, light settings) and 2.9 min (60 k-points) on 32 vCPUs (Intel Xeon).", "The learned potential PET-OMat, finite-difference Hessian to precondition DFT's relaxation (28 atoms): 14 s on 4 vCPUs (AMD EPYC).", "VASP, vdW-DF-cx relaxation (28 atoms, 18 k-points, 3 steps): 3.7 min on 32 vCPUs (Intel Xeon).", "VASP, vdW-DF-cx single point with band energies (28 atoms, 24 k-points, bands at 58 k-points): 4.7 min on 32 vCPUs (Intel Xeon).", "Together these used 7.5 vCPU-hours."]}}